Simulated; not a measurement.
{"formula": "Co2NiGa4", "space_group": "I4/mmm", "property": "electric field gradients and quadrupole couplings", "method": {"name": "r²SCAN", "program": "our DFT code", "known_error": "In our tests on 74 crystals, none a known magnet or with a U, 83 quadrupole couplings lay typically 10% from the measured ones, but small ones can be far off, and in four salts with nearly degenerate d orbitals Fe's Mössbauer splittings were mostly 1.6 to 3 times too large."}, "notes": ["The gradients are for atoms at rest. Vzz is the tensor's principal value of largest size. A coupling is the size of eQVzz/h, for the isotope's tabulated quadrupole moment Q (Stone, IAEA, INDC(NDS)-0833, 2021).", "The gradient at Ni is less sure than the known error says. In our repeats of gradients over 0.3 × 10²¹ V/m² that passed our other checks, our DFT code's and VASP's sizes differed by over a quarter at 17 of 48 sites of Ni and 12 of 44 of Ir, against 4% of all others.", "The gradients are those of the magnetic state, whose order, uneven filling of the orbitals or slight distortion can give a site a gradient or an asymmetry that the structure's symmetry forbids. Where it makes a site's atoms differ, the largest is given. An NQR line leaves out the hyperfine field of that order, which would split it.", "The remaining notes are on the crystal's structure and ground state.", "r²SCAN puts the magnetic metals Cr, Fe and Co too low in energy beside many of their compounds, so one that has been made can seem unstable, most of all where that element is among its competing phases.", "r²SCAN can give a metal moments that are too large, or that the real one lacks, and can choose the wrong order."], "caution": "Some of these results are doubtful; see the notes after them.", "structure": {"cell": {"a": 5.691, "c": 5.647}, "sites": [["Co", "4c", 0, 0.5, 0], ["Ni", "2a", 0, 0, 0], ["Ga", "8f", 0.25, 0.25, 0.25]], "relaxed_in": "r²SCAN", "starting_structure": "a calculated one from the Alexandria database"}, "values": {"sites": {"Co": {"Vzz_1e21_V_per_m2": 2.49, "asymmetry": 0.75, "isotope": "59Co", "quadrupole_coupling_size_MHz": 25.3, "highest_NQR_line_MHz": 5.09}, "Ni": {"Vzz_1e21_V_per_m2": 2.06, "asymmetry": 0.0, "isotope": "61Ni", "quadrupole_coupling_size_MHz": 8.06, "highest_NQR_line_MHz": 4.03}, "Ga": {"Vzz_1e21_V_per_m2": 8.77, "asymmetry": 0.2, "Vzz_axis": "at 65° to its shortest bond (to Ni)", "isotope": "69Ga", "quadrupole_coupling_size_MHz": 36.3, "highest_NQR_line_MHz": 18.3}}}, "ground_state": {"method": "r²SCAN", "program": "our DFT code", "energy_above_hull_meV_per_atom": 57, "magnetic_order": "antiferromagnetic"}, "notes_on_the_results": {"notes": ["By Löwdin's projections, Ga's p orbital along the axis of Vzz holds 0.67 electrons, and the two across it 0.83 each on average. These counts move charge from anions to cations, so they compare only between sites with like neighbours, and to about 0.03 electron. In our tests an imbalance of under 0.2 electron followed the gradient poorly.", "At Co and Ni, a coarser mesh of k-points may change the gradient by up to a quarter, or by 0.04 × 10²¹ V/m² where it is small."]}, "run_times": {"this_property": ["Our DFT code, r²SCAN single point with electric field gradients, 2 runs (14 atoms, spin-polarised): 41 s (432 k-points) and 80 s (1,008 k-points) on 16 vCPUs.", "Our DFT code, r²SCAN single point (14 atoms, 432 k-points, spin-polarised): 57 s on 16 vCPUs (AMD EPYC).", "Together these used 47 vCPU-minutes."]}}